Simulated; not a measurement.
{"formula": "Bi6WO12", "space_group": "R-3", "property": "band gap under pressure", "method": {"name": "r²SCAN, from cells of slightly less and more volume with the shape and atoms relaxed, at 0 K", "program": "dft", "known_error": "In our tests of r²SCAN on nine mostly stiff crystals without moments, the gap's dE/d ln V was on average 1.0 eV from the measured one and its dE/dP 7 meV per GPa, though a soft crystal's error per GPa can be many times that."}, "notes": ["The slopes leave out spin–orbit coupling, which can change them.", "The remaining notes are on the crystal's structure and ground state.", "With spin–orbit coupling a gap in r²SCAN is usually too narrow, so it needn't be nearer the real one than the gap without."], "values": {"gap_slope_with_pressure_meV_per_GPa": null, "gap_slope_with_log_volume_eV": 3.12, "least_direct_gap_slope_with_log_volume_eV": 1.79, "hydrostatic_bulk_modulus_GPa": null}, "structure": {"cell": {"a": 10.446, "c": 9.353}, "sites": [["Bi", "18f", 0.0466, 0.2374, 0.6599], ["W", "3a", 0, 0, 0], ["O", "18f", 0.041, 0.1686, 0.8835], ["O", "18f", 0.0394, 0.1994, 0.3861]], "relaxed_in": "r²SCAN", "starting_structure": "a calculated one from the Alexandria database"}, "ground_state": {"method": "r²SCAN", "program": "dft", "energy_above_hull_meV_per_atom": 13, "band_gap_eV": 2.71, "band_gap_with_spin_orbit_eV": 2.18, "magnetic_order": "none"}, "notes_on_the_results": {"notes": ["With 2% less and more volume (steps of 0.02 in ln V), and the shape and atoms relaxed, the pressure changes by +1.46 and −1.16 GPa, which is a bulk modulus of 65.5 GPa. Each 1% of volume changes a by 0.41% and c by 0.18%. Since layers, chains and molecules are too easily squeezed without dispersion forces, that modulus can't be trusted, and nor can a slope per GPa, so neither counts as a result.", "The r²SCAN gap changes by −62 meV when squeezed and by +63 meV when stretched, so dE/d ln V is 3.12 eV and dE/dP is −47.6 meV per GPa.", "The least direct gap changes by −37 meV when squeezed and by +35 meV when stretched, so its dE/d ln V is 1.79 eV and its dE/dP is −27.4 meV per GPa.", "The remaining notes are on the crystal's structure and ground state.", "Without spin–orbit coupling, a wide gap in r²SCAN of an oxide of Bi is typically within about 10% of the measured edge of absorption."]}, "run_times": {"this_property": ["r²SCAN relaxation in a fixed cell, 5 runs (19 atoms, 144 k-points): from 9 s (1 step) to 48 s (7 steps) on 16 vCPUs (AMD EPYC), summing to 2.3 min.", "r²SCAN single point with band energies (19 atoms, 54 k-points, bands at 26 k-points): 13 s on 4 vCPUs (AMD EPYC).", "r²SCAN single point with band energies, 2 runs (19 atoms, 54 k-points, bands at 39 k-points): 5 to 7 s each on 16 vCPUs (AMD EPYC).", "Together these used 40 vCPU-minutes."]}}